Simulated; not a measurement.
{"formula": "Cs3Pm2DySe6", "space_group": "C2/m", "property": "band gap", "method": {"name": "HSE06, without phonons or spin–orbit coupling", "program": "our DFT code", "known_error": "In our tests on six semiconductors with 4f electrons in the core, HSE06's gap was narrower than the measured one, mostly an edge of absorption, by 0.35 eV on average and by up to 0.6."}, "notes": ["HSE06's band edges were sought on its k-mesh, at points where the ground state's bands lie at or near their edges, and where its own levels pointed to a narrower gap. So a place that symmetry doesn't fix is usually taken from those bands, and is only rough.", "Real 4f levels can lie within the gap, and absorb light below it.", "Coordinates of k are in the reciprocal axes of the conventional cell.", "The remaining notes are on the crystal's structure and ground state.", "Pm and Dy are calculated as trivalent, with their 4f electrons held in the core, so those moments and levels are left out. Their PAW files are pslibrary's, regenerated with an added f projector that was set by agreement with VASP."], "values": {"band_gap_eV": 2.56, "gap_type": "indirect", "valence_top_at": "Γ", "conduction_bottom_at": "zone-boundary point k = (0.5, 0.5, −0.5)", "least_direct_gap_eV": 2.97, "least_direct_gap_at": "near k = (0.5, 0.39, −0.5)"}, "structure": {"cell": {"a": 7.413, "b": 12.841, "c": 8.689, "beta": 106.53}, "sites": [["Cs", "2a", 0, 0, 0], ["Cs", "4g", 0, 0.3316, 0], ["Pm", "4h", 0, 0.1665, 0.5], ["Dy", "2d", 0, 0.5, 0.5], ["Se", "4i", 0.2368, 0, 0.6902], ["Se", "8j", 0.2263, 0.3368, 0.6893]], "relaxed_in": "r²SCAN+rVV10", "starting_structure": "a calculated one from the Alexandria database"}, "ground_state": {"method": "r²SCAN+rVV10", "program": "our DFT code", "energy_above_hull_meV_per_atom": 3, "band_gap_eV": 2.08, "magnetic_order_without_4f_moments": "none"}, "run_times": {"this_property": ["Our DFT code, HSE06 single point with band energies (12 atoms, 3×3×3 k-mesh, bands at 6 k-points): 3.1 min on 16 vCPUs (AMD EPYC)."]}}